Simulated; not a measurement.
{"formula": "Pd5AgTe", "space_group": "P4/mmm", "property": "relaxed structure and formation energy", "method": {"name": "r²SCAN", "program": "dft", "known_error": "On alloys and other crystals with few anions or none in our tests, it missed measured formation enthalpies by 0.05 eV per atom and volumes by 1.5% on average. Its competing phases and elements may have used one too. Put on one zero, their energies agreed within 0.13 meV per atom in nine of ten, but about one magnetic run in fifty ended in another state."}, "notes": ["A learned potential took the relaxation's first steps, and DFT finished it. No distortion of lower symmetry was looked for, except any that an order of spins or orbitals brings, so the crystal may be unstable against one.", "The values with spin–orbit coupling rest on a further run, with no atom moved. All the others leave it out.", "The hull is built from a list of measured and predicted phases of these elements, in the same method. Most of those were relaxed by a learned potential and then loosely by DFT, which in a few left the potential's cell as it was.", "In our tests the cohesive energies of 22 transition metals missed by 0.4 eV per atom on average, and a compound carries its elements' errors in proportion.", "The states at the Fermi level are averaged over about 0.1 eV.", "A label such as Pd1 counts that element's sites, in the structure's order.", "The formation energy is relative to fcc Pd (ferromagnetic in r²SCAN, unlike the real metal; the moments lower that metal by about 10 meV per Pd atom), fcc Ag and trigonal Te.", "Our list of phases has no other structure of this formula, so none was compared."], "values": {"formation_energy_eV_per_atom": -0.187, "energy_above_hull_meV_per_atom": 3, "cohesive_energy_eV_per_atom": 3.85, "band_gap_eV": 0.0, "states_at_fermi_level_per_eV_per_atom": 0.38, "unenhanced_sommerfeld_coefficient_mJ_per_K2_per_mol_of_atoms": 0.9, "density_g_per_cm3": 10.61, "volume_Å3_per_atom": 17.16, "magnetic_order": "none", "formation_energy_with_spin_orbit_eV_per_atom": -0.18, "band_gap_with_spin_orbit_eV": 0.0, "states_at_fermi_level_with_spin_orbit_per_eV_per_atom": 0.39, "dimensions_of_bonding": 3, "is_polar": false, "nearest_neighbours_Å": {"Pd–Te": 2.65, "Pd–Ag": 2.82, "Pd–Pd": 2.82}, "neighbours": {"Pd1": "8 Pd at 2.82 Å and 4 Ag at 2.85 Å [cuboctahedron]", "Pd2": "2 Te at 2.65 Å, 6 Pd (2 at 2.82 and 4 at 2.85 Å) and 2 Ag at 2.82 Å", "Ag": "12 Pd (8 at 2.82 and 4 at 2.85 Å) [cuboctahedron]", "Te": "8 Pd at 2.65 Å [TePd₈ cube]"}, "lowest_mixture_of_other_formulas": [{"formula": "Pd5Te", "space_group": "C2/m", "share_of_atoms": 0.612, "formation_energy_eV_per_atom": -0.208, "structure_is_by_analogy": true}, {"formula": "PdAg", "space_group": "R-3m", "share_of_atoms": 0.286, "formation_energy_eV_per_atom": -0.076, "structure_is_from": "the Materials Project"}, {"formula": "Pd3Te2", "space_group": "R32", "share_of_atoms": 0.102, "formation_energy_eV_per_atom": -0.398, "structure_is_from": "OQMD"}], "energy_above_that_mixture_meV_per_atom": 3}, "structure": {"cell": {"a": 4.027, "c": 7.407}, "sites": [["Pd", "1a", 0, 0, 0], ["Pd", "4i", 0, 0.5, 0.2669], ["Ag", "1c", 0.5, 0.5, 0], ["Te", "1b", 0, 0, 0.5]], "relaxed_in": "r²SCAN", "before_relaxation": {"source": "a calculated one from the Alexandria database", "space_group": "P4/mmm", "cell": {"a": 4.086, "c": 7.4}, "sites": [["Pd", "1a", 0, 0, 0], ["Pd", "4i", 0, 0.5, 0.2687], ["Ag", "1c", 0.5, 0.5, 0], ["Te", "1b", 0, 0, 0.5]]}}, "notes_on_the_results": {"notes": ["The relaxed crystal is itself among the listed phases, one from Alexandria.", "No lower state came from starting with parallel spins."]}, "run_times": {"relaxation_and_ground_state": ["The learned potential PET-MAD, first guess at the structure, which DFT may not use (7 atoms): 12 s on 4 vCPUs (AMD EPYC).", "r²SCAN single point, 5 runs (7 atoms): from 6 s (294 k-points, light settings) to 12 s (294 k-points, spin-polarised, light settings) on 4 vCPUs (Intel Xeon), summing to 44 s.", "r²SCAN relaxation (7 atoms, 300 k-points, 6 steps): 16 s on 4 vCPUs (Intel Xeon 6975P-C).", "r²SCAN single point with band energies (7 atoms, 384 k-points, bands at 190 k-points): 19 s on 4 vCPUs (Intel Xeon 6975P-C).", "r²SCAN single point with density of states (7 atoms, 144 k-points, 1,152-point k-mesh for the density of states): 12 s on 4 vCPUs (Intel Xeon Platinum 8488C).", "r²SCAN+SOC single point with density of states (7 atoms, 144 k-points, 1,152-point k-mesh for the density of states): 15 s on 16 vCPUs (Intel Xeon).", "Together these used 11 vCPU-minutes."]}}